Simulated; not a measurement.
{"formula": "LaMgIn2", "space_group": "Fm-3m", "property": "optical response and colour of a metal", "method": {"name": "r²SCAN", "program": "dft", "known_error": "In our tests on 21 metals, its reflectance near 633 nm missed the measured one by 4 percentage points in the median, but by 19 to 28 in copper, TiN and AuAl₂, and in an earlier test by 38 in VN."}, "notes": ["The spectrum is that of independent particles, without local fields or spin–orbit coupling. The free electrons' damping isn't calculated, but taken as 0.1 eV. The transitions between bands are smeared by 0.1 eV, and their lifetimes, which would smooth peaks and dips, are left out.", "A reflectance is a flat surface's at normal incidence, and the colour is that of its mirror reflection in daylight. They and ε are means over polarisations. The film is free-standing and has that mean ε, and the sunlight is AM1.5G. The sphere is far smaller than the wavelength, and a value for a range is a mean over photon energy. The dip is the lowest clear local minimum from 390 to 750 nm, and its place is only rough.", "r²SCAN misplaces the f levels of La, so the transitions from or to them are unreliable.", "The lowest plasmon is taken as the first energy at which ε₁ rises through zero with an ε₂ under 2, or under 5 if that zero is sharp. The strongest peak of energy loss can lie far higher. Over 8 eV ε₁ often grazes zero, so the plasmon can be many eV wide, and another zero could have counted. Its energy hasn't been tested against measurement."], "caution": "The crystal's structure or ground state is in some doubt; see the notes after the results.", "values": {"unscreened_plasma_energy_of_free_electrons_eV": 5.67, "lowest_plasmon_eV": 11.49, "interband_onset_eV": null, "reflectance_percent": {"450 nm": 59, "550 nm": 61, "633 nm": 65, "650 nm": 67}, "permittivity_at_633_nm": {"ε1": -10, "ε2": 17}, "dip_in_reflectance": {"wavelength_nm": 480, "reflectance_percent": 56}, "interband_ε2": {"0.5 eV": 110, "0.75 eV": 41, "1 eV": 24, "1.25 eV": 23, "1.5 eV": 25, "2 eV": 17, "3 eV": 14, "5 eV": 3.7}, "plasmonic_quality_−ε1/ε2_at_633_nm": 0.6, "colour_CIELAB": {"L*": 82, "a*": 4, "b*": 2, "C*": 4}, "sunlight_absorbed_by_an_opaque_piece_percent": 31, "daylight_through_a_10_nm_film_percent": 26, "absorption_of_a_small_sphere_in_water_um2_per_um3": {"400 to 700 nm": 15, "700 to 1350 nm": 4.5}, "mean_interband_ε2_from_800_to_2500_nm": 36}, "structure": {"cell": {"a": 7.545}, "sites": [["La", "4a", 0, 0, 0], ["Mg", "4b", 0.5, 0.5, 0.5], ["In", "8c", 0.25, 0.25, 0.25]], "relaxed_in": "r²SCAN", "starting_structure": "a calculated one from the Alexandria database"}, "ground_state": {"method": "r²SCAN", "program": "dft", "energy_above_hull_meV_per_atom": 91, "magnetic_order": "none"}, "notes_on_the_results": {"notes": ["With the transitions between bands, the lowest plasmon lies at 11.49 eV, where the mean ε₁ rises through zero and ε₂, with the free electrons' part, is 0.25.", "Up to 8 eV, the mean ε₂ of the transitions between bands has a local peak of 3.6 at 6.9 eV. It is already over 1 at 0.3 eV, the lowest energy that is looked at, so no onset is given. A clear window, in which it stays under 1 just above the plasmon, is looked for only where the plasmon lies under 5 eV.", "The absorption of a small sphere of it in water has no strong, clear peak between 0.5 and 5 eV, but rises to 133 μm² per μm³ by 5 eV. The sphere's plasmon needs ε₁ near −3.5 and a small ε₂.", "The remaining notes are on the crystal's structure and ground state.", "Another structure of this formula, one from Alexandria in space group P4/mmm, lies 55 meV per atom below the crystal."]}, "run_times": {"this_property": ["r²SCAN single point with independent-particle optics (4 atoms, 8×8×8 k-mesh, 68 bands, k·p interpolation between the k-points): 17 s on 4 vCPUs (Intel Xeon)."]}}